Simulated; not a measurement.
{"formula": "Sc2ZrNi4Ge4", "space_group": "Immm", "property": "optical response and colour of a metal", "method": {"name": "r²SCAN", "program": "dft", "known_error": "In our tests on 21 metals, its reflectance near 633 nm missed the measured one by 4 percentage points in the median, but by 19 to 28 in copper, TiN and AuAl₂, and in an earlier test by 38 in VN."}, "notes": ["The spectrum is that of independent particles, without local fields or spin–orbit coupling. The free electrons' damping isn't calculated, but taken as 0.1 eV. The transitions between bands are smeared by 0.1 eV, and their lifetimes, which would smooth peaks and dips, are left out.", "A reflectance is a flat surface's at normal incidence, and the colour is that of its mirror reflection in daylight. They and ε are means over polarisations. The film is free-standing and has that mean ε, and the sunlight is AM1.5G. The sphere is far smaller than the wavelength, and a value for a range is a mean over photon energy.", "The lowest plasmon is taken as the first energy at which ε₁ rises through zero with an ε₂ under 2, or under 5 if that zero is sharp. The strongest peak of energy loss can lie far higher. Over 8 eV ε₁ often grazes zero, so the plasmon can be many eV wide, and another zero could have counted. Its energy hasn't been tested against measurement."], "values": {"unscreened_plasma_energy_of_free_electrons_eV": 2.77, "least_unscreened_plasma_energy_over_polarisations_eV": 2.26, "polarisation_of_plasmon_and_onset": "along a", "lowest_plasmon_eV": 17.18, "interband_onset_eV": null, "reflectance_percent": {"450 nm": 46, "550 nm": 51, "633 nm": 49, "650 nm": 49}, "permittivity_at_633_nm": {"ε1": 6.7, "ε2": 19}, "interband_ε2": {"0.5 eV": 35, "0.75 eV": 25, "1 eV": 31, "1.25 eV": 29, "1.5 eV": 23, "2 eV": 20, "3 eV": 13, "5 eV": 9.7}, "colour_CIELAB": {"L*": 76, "a*": -2, "b*": 4, "C*": 5}, "sunlight_absorbed_by_an_opaque_piece_percent": 48, "daylight_through_a_10_nm_film_percent": 24, "width_of_hyperbolic_range_eV": 0.0, "absorption_of_a_small_sphere_in_water_um2_per_um3": {"400 to 700 nm": 14, "700 to 1350 nm": 5.0}, "mean_interband_ε2_from_800_to_2500_nm": 28}, "structure": {"cell": {"a": 3.885, "b": 6.557, "c": 12.858}, "sites": [["Sc", "4i", 0, 0, 0.3727], ["Zr", "2b", 0, 0.5, 0.5], ["Ni", "8l", 0, 0.1968, 0.1782], ["Ge", "4g", 0, 0.3011, 0], ["Ge", "4j", 0.5, 0, 0.218]], "relaxed_in": "r²SCAN", "starting_structure": "a calculated one from the Open Quantum Materials Database"}, "ground_state": {"method": "r²SCAN", "program": "dft", "energy_above_hull_meV_per_atom": 2, "magnetic_order": "none"}, "notes_on_the_results": {"notes": ["The free electrons' plasma energy is 2.77 eV (3.3 along a, 2.3 along b and 2.6 along c). The plasmon is given for light polarised along a, where the crystal conducts best. That polarisation's ε₁ first rises through zero at 0.69 eV, but with an ε₂ of 20 that is too damped to count as a plasmon. The lowest zero that is sharp, or has little loss, is the plasmon at 17.18 eV.", "Up to 8 eV, the mean ε₂ of the transitions between bands has a local peak of 33 at 1.1 eV. For light polarised along a, the ε₂ of the transitions between bands is already over 1 at 0.3 eV, the lowest energy that is looked at, so no onset is given. A clear window, in which it stays under 1 just above the plasmon, is looked for only where the plasmon lies under 5 eV.", "At 633 nm, depending on the polarisation, it reflects 47% along a, 50% along b and 50% along c, a contrast of 3 points.", "The absorption of a small sphere of it in water has no strong, clear peak between 0.5 and 5 eV, but rises to 50 μm² per μm³ by 5 eV. The sphere's plasmon needs ε₁ near −3.5 and a small ε₂.", "From 4.63 eV to 6.16 eV, ε₁ is negative for one polarisation and positive for another, and that is the widest of several such stretches. But to count as hyperbolic it has to be larger in size than ε₂ in both, and no such range is 0.05 eV wide. Within that stretch it comes nearest at 5.44 eV, where ε is −0.95 + 8.7i along a, −0.26 + 9.3i along b and 0.92 + 8.4i along c."]}, "run_times": {"this_property": ["r²SCAN single point with independent-particle optics (11 atoms, 432 k-points, 168 bands, k·p interpolation between the k-points): 3.1 min on 4 vCPUs (AMD EPYC)."]}}